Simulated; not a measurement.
{"formula": "YNi5Al", "space_group": "Pnma", "property": "relaxed structure and formation energy", "method": {"name": "r²SCAN", "program": "dft", "known_error": "On magnetic metals in our tests, it missed measured formation enthalpies by 0.08 eV per atom and volumes by 2% on average. Its competing phases and elements may have used any of our builds. Put on one zero, their energies agreed within 0.13 meV per atom in nine of ten, but about one magnetic run in fifty ended in another state."}, "notes": ["A learned potential took the relaxation's first steps, and DFT finished it. No distortion of lower symmetry was looked for, except any that an order of spins or orbitals brings, so the crystal may be unstable against one.", "The hull is built from a list of measured and predicted phases of these elements, in the same method. Most of those were relaxed by a learned potential and then loosely by DFT, which in a few left the potential's cell as it was.", "In our tests the cohesive energies of 22 transition metals missed by 0.4 eV per atom on average, and a compound carries its elements' errors in proportion.", "The states at the Fermi level are averaged over about 0.1 eV.", "A label such as Ni1 counts that element's sites, in the structure's order.", "The formation energy is relative to hcp Y (ferromagnetic in r²SCAN, unlike the real metal; the moments lower that metal by about 40 meV per Y atom), ferromagnetic fcc Ni and fcc Al.", "Our list of phases has no other structure of this formula, so none was compared."], "caution": "Some of these results are doubtful; see the notes after them.", "values": {"formation_energy_eV_per_atom": -0.4, "energy_above_hull_meV_per_atom": 39, "cohesive_energy_eV_per_atom": 4.83, "band_gap_eV": 0.0, "states_at_fermi_level_per_eV_per_atom": 0.66, "unenhanced_sommerfeld_coefficient_mJ_per_K2_per_mol_of_atoms": 1.57, "density_g_per_cm3": 7.39, "volume_Å3_per_atom": 13.15, "magnetic_order": "antiferromagnetic", "kind_of_order_is_decided_in_this_method": false, "net_moment_μB_per_formula_unit": 0.0, "dimensions_of_bonding": 3, "is_polar": false, "nearest_neighbours_Å": {"Ni–Ni": 2.33, "Ni–Al": 2.45, "Y–Ni": 2.71}, "neighbours": {"Y": "15 Ni at 2.71 to 3.15 Å and 4 Al (1 at 3.10, 1 at 3.15 and 2 at 3.20 Å)", "Ni1": "8 Ni (5 at 2.40 to 2.48 and 3 at 2.81 to 2.90 Å), 1 Al at 2.59 Å and 3 Y (2 at 2.71 and 1 at 2.82 Å)", "Ni2": "7 Ni at 2.35 to 2.58 Å, 2 Al at 2.63 Å and 3 Y (2 at 3.08 and 1 at 3.11 Å) [icosahedron]", "Ni3": "5 Ni (4 at 2.41 to 2.58 and 1 at 2.90 Å), 3 Al (1 at 2.45 and 2 at 2.84 Å) and 3 Y (1 at 2.77 and 2 at 2.86 Å)", "Ni4": "7 Ni at 2.33 to 2.48 Å, 2 Al at 2.58 and 2.62 Å and 3 Y (2 at 3.06 and 1 at 3.15 Å) [icosahedron]", "Al": "10 Ni at 2.45 to 2.84 Å and 4 Y (1 at 3.10, 1 at 3.15 and 2 at 3.20 Å)"}, "lowest_mixture_of_other_formulas": [{"formula": "YNi4Al", "space_group": "Cmmm", "share_of_atoms": 0.643, "formation_energy_eV_per_atom": -0.492, "structure_is_by_analogy": true}, {"formula": "YNi5", "space_group": "P6/mmm", "share_of_atoms": 0.214, "formation_energy_eV_per_atom": -0.292, "structure_is_from": "the Materials Project"}, {"formula": "Ni3Al", "space_group": "Pm-3m", "share_of_atoms": 0.143, "formation_energy_eV_per_atom": -0.424, "structure_is_from": "the Materials Project"}], "energy_above_that_mixture_meV_per_atom": 39}, "structure": {"cell": {"a": 7.828, "b": 4.742, "c": 9.919}, "sites": [["Y", "4c", 0.2471, 0.25, 0.0589], ["Ni", "4c", 0.0942, 0.25, 0.5162], ["Ni", "4c", 0.1868, 0.25, 0.7493], ["Ni", "4c", 0.4512, 0.25, 0.5945], ["Ni", "8d", 0.0661, 0.0046, 0.3057], ["Al", "4c", 0.3583, 0.25, 0.3588]], "relaxed_in": "r²SCAN", "before_relaxation": {"source": "a calculated one from the Alexandria database", "space_group": "Pnma", "cell": {"a": 7.889, "b": 4.805, "c": 9.996}, "sites": [["Y", "4c", 0.2473, 0.25, 0.0587], ["Ni", "4c", 0.0958, 0.25, 0.5165], ["Ni", "4c", 0.1867, 0.25, 0.7504], ["Ni", "4c", 0.4493, 0.25, 0.5929], ["Ni", "8d", 0.0659, 0.0056, 0.3055], ["Al", "4c", 0.3581, 0.25, 0.358]]}}, "notes_on_the_results": {"notes": ["The magnetic order is undecided, since the lowest states are too close to rank with confidence. DFT often gives a metal weak moments that the real one lacks, so this one's may not be real."]}, "run_times": {"relaxation_and_ground_state": ["The learned potential PET-OMat, first guess at the structure, which DFT may not use (28 atoms): 8 s on 4 vCPUs (AMD EPYC).", "r²SCAN single point, 50 runs: from 17 s to 4.4 min (both of those: 28 atoms, 96 k-points, spin-polarised, light settings) on 16 vCPUs, summing to 69 min.", "r²SCAN relaxation (28 atoms, 108 k-points, spin-polarised, 5 steps): 88 s on 16 vCPUs (Intel Xeon).", "r²SCAN single point, 16 runs (28 atoms, 96 k-points, spin-polarised, light settings): 6.2 to 27 min each on 16 vCPUs (Intel Xeon), summing to 4.1 h.", "r²SCAN single point with band energies (28 atoms, 240 k-points, bands at 142 k-points, spin-polarised): 4.0 min on 16 vCPUs (Intel Xeon).", "Together these used 85 vCPU-hours."]}}